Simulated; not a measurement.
{"series": "interstitial H in a stack of amorphous SiO₂ on monolayer MoS₂, by its depth at interface 2, monolayer MoS₂ over amorphous SiO₂", "what_changes": "its depth, and with it the local bonds and strain, and the potential of any built-in field, which in a glass is an accident of this small cell", "about": "These values are gathered from the members' own records, and the series may have further members that aren't given here. A pair of members is compared in the methods that have both. The methods disagree on it if two put it in opposite orders, each by more than any stated margin, and it's otherwise too close to tell if one is within that margin. Signs are counted likewise. A percentage is null where the mean size is within the margin. Agreement between methods doesn't show that they're right.", "quantities": [{"quantity": "the formation energy of charge −1, in eV, with atoms exchanged with their elements and the Fermi level at the valence edge of monolayer MoS₂", "methods_and_checks": ["Plane-wave PAW DFT, with waves that fade out about a cutoff of 510 eV and end at 561, the one k-point (¼, ¼, ¼) and 0.01 eV of Gaussian smearing. The meta-GGA r²SCAN and the screened hybrid HSE06 each relaxed all the atoms, at a fixed lattice. In this stack r²SCAN has rVV10 and HSE06 has D3(BJ), and the others have no dispersion. In the model that corrects for periodic images, the sheet has its bulk crystal's permittivities over one layer's spacing, and a further 0.6 Å of vacuum, with smoothed edges, parts it from the insulator on each side. That width was fitted to the far atoms' potentials in 58 charged states of such stacks with glasses, and in five with h-BN. Each cell is a periodic stack of 200 to 350 atoms or so, and a charge's images are corrected for in a model of layered dielectrics. Each charge has the lowest form that a search found near that site with the charge kept at the defect. Where a level lies outside the stack's gap, one of its charges is only metastable, and may lie several eV over a form that gives its carrier to the bands. A layer's band edges are calculated apart, in the same functional on a k-mesh, and lined up by the potential at its inner atoms. They are the bulk material's, and lack a thin layer's confinement, though a monolayer's are those of the lone sheet. A crystal's have r²SCAN's shift from spin–orbit coupling, which nothing else has, and a glass's lie in the tails of its bands. Against 10 measured levels of dangling bonds at Si and SiC under SiO₂, HSE06 was 0.58 eV off on average (28% of the gap). That failed our check, as it did no better between like cases than predicting no change. On Si its +1/0 levels were on average 0.31 eV too low (28%), and its 0/−1 levels 0.13 eV too high (12%). On SiC those of a C adatom over a second-layer C, which may not be the measured centre, were 2.01 eV too high (62%). Against 46 measured levels of main-group defects in bulk crystals, placed in the middle of such stacks' channels, HSE06 gave a value for 43, and was 0.13 eV off on average (7% of the gap). That missed our marks, but beat predicting no change between like cases. Against 24 measured levels of transition metals placed likewise, HSE06 was 0.18 eV off on average (13% of the gap). That passed our check. Against 9 measured levels in insulators, which are less surely assigned, HSE06 gave a value for 7, and was 0.54 eV off on average (8% of the insulator's calculated gap), mostly too low. That missed our marks, but beat predicting no change between like cases. Against 36 measured valence offsets at insulators, HSE06 was 0.73 eV off on average (36% of their size), mostly too low. That missed our marks, but beat predicting no change between like cases. HSE06's isotropic hyperfine couplings were a median of 22% from 9 measured ones. That missed our marks, but beat predicting no change between like cases."], "members": [{"member": "7.2 Å into the amorphous SiO₂ from interface 2, monolayer MoS₂ over amorphous SiO₂ (started beside O170)", "HSE06": 3.58, "HISS": 3.94, "r²SCAN": 3.28}, {"member": "0.3 Å into the monolayer MoS₂ from interface 2, monolayer MoS₂ over amorphous SiO₂ (started beside S5)", "note": "In HSE06's charge +1 the whole sheet has slid along the film, as only so small a cell allows. That is in its energy.", "HSE06": 3.26, "HISS": 3.31, "r²SCAN": 3.09}, {"member": "0.4 Å into the monolayer MoS₂ from interface 2, monolayer MoS₂ over amorphous SiO₂ (started beside O139)", "HSE06": 3.28, "HISS": 3.37, "r²SCAN": 3.09}, {"member": "0.4 Å into the monolayer MoS₂ from interface 2, monolayer MoS₂ over amorphous SiO₂ (started beside O150)", "note": "A cell of twice the area moves HSE06's energy of charge −1 by +0.16 eV, so the values aren't converged to better than that.", "HSE06": 3.24, "HISS": 3.32, "r²SCAN": 3.1}, {"member": "0.4 Å into the monolayer MoS₂ from interface 2, monolayer MoS₂ over amorphous SiO₂ (started beside O162)", "note": "In HSE06's charge +1 the whole sheet has slid along the film, as only so small a cell allows. That is in its energy.", "HSE06": 3.26, "HISS": 3.37, "r²SCAN": 3.08}], "agreement": {"margin": 0.05, "all methods": {"on_each_member's_sign": {"agree": 5, "disagree": 0}, "on_each_pair's_order": {"agree": 4, "disagree": 0, "too_close_to_tell": 6}}, "HISS against HSE06": {"on_each_member's_sign": {"agree": 5, "disagree": 0}, "on_each_pair's_order": {"agree": 4, "disagree": 0, "too_close_to_tell": 6}, "mean_difference": 0.138, "mean_absolute_difference_as_percent_of_the_mean_size": 4.2, "mean_absolute_difference_in_changes_between_members_as_percent_of_their_mean_size": 92.9}, "r²SCAN against HSE06": {"on_each_member's_sign": {"agree": 5, "disagree": 0}, "on_each_pair's_order": {"agree": 4, "disagree": 0, "too_close_to_tell": 6}, "mean_difference": -0.196, "mean_absolute_difference_as_percent_of_the_mean_size": 5.9, "mean_absolute_difference_in_changes_between_members_as_percent_of_their_mean_size": 48.6}}}, {"quantity": "the level +1/−1, in eV over the valence edge of monolayer MoS₂", "methods_and_checks": ["Plane-wave PAW DFT, with waves that fade out about a cutoff of 510 eV and end at 561, the one k-point (¼, ¼, ¼) and 0.01 eV of Gaussian smearing. The meta-GGA r²SCAN and the screened hybrid HSE06 each relaxed all the atoms, at a fixed lattice. In this stack r²SCAN has rVV10 and HSE06 has D3(BJ), and the others have no dispersion. In the model that corrects for periodic images, the sheet has its bulk crystal's permittivities over one layer's spacing, and a further 0.6 Å of vacuum, with smoothed edges, parts it from the insulator on each side. That width was fitted to the far atoms' potentials in 58 charged states of such stacks with glasses, and in five with h-BN. Each cell is a periodic stack of 200 to 350 atoms or so, and a charge's images are corrected for in a model of layered dielectrics. Each charge has the lowest form that a search found near that site with the charge kept at the defect. Where a level lies outside the stack's gap, one of its charges is only metastable, and may lie several eV over a form that gives its carrier to the bands. A layer's band edges are calculated apart, in the same functional on a k-mesh, and lined up by the potential at its inner atoms. They are the bulk material's, and lack a thin layer's confinement, though a monolayer's are those of the lone sheet. A crystal's have r²SCAN's shift from spin–orbit coupling, which nothing else has, and a glass's lie in the tails of its bands. Against 10 measured levels of dangling bonds at Si and SiC under SiO₂, HSE06 was 0.58 eV off on average (28% of the gap). That failed our check, as it did no better between like cases than predicting no change. On Si its +1/0 levels were on average 0.31 eV too low (28%), and its 0/−1 levels 0.13 eV too high (12%). On SiC those of a C adatom over a second-layer C, which may not be the measured centre, were 2.01 eV too high (62%). Against 46 measured levels of main-group defects in bulk crystals, placed in the middle of such stacks' channels, HSE06 gave a value for 43, and was 0.13 eV off on average (7% of the gap). That missed our marks, but beat predicting no change between like cases. Against 24 measured levels of transition metals placed likewise, HSE06 was 0.18 eV off on average (13% of the gap). That passed our check. Against 9 measured levels in insulators, which are less surely assigned, HSE06 gave a value for 7, and was 0.54 eV off on average (8% of the insulator's calculated gap), mostly too low. That missed our marks, but beat predicting no change between like cases. Against 36 measured valence offsets at insulators, HSE06 was 0.73 eV off on average (36% of their size), mostly too low. That missed our marks, but beat predicting no change between like cases. HSE06's isotropic hyperfine couplings were a median of 22% from 9 measured ones. That missed our marks, but beat predicting no change between like cases."], "members": [{"member": "in charge +1, 6.4 Å into the amorphous SiO₂ from interface 2, monolayer MoS₂ over amorphous SiO₂; in charge −1, 7.2 Å into the amorphous SiO₂ from interface 2, monolayer MoS₂ over amorphous SiO₂ (started beside O170)", "HSE06": 1.9, "HISS": 2.08, "TASK": 1.73, "r²SCAN": 1.59}, {"member": "in charge +1, 0.5 Å into the amorphous SiO₂ from interface 2, monolayer MoS₂ over amorphous SiO₂; in charge −1, 0.4 Å into the monolayer MoS₂ from interface 2, monolayer MoS₂ over amorphous SiO₂ (started beside O139)", "HSE06": 1.98, "HISS": 2.04, "TASK": 1.8, "r²SCAN": 1.71}, {"member": "in charge +1, 0.4 Å into the amorphous SiO₂ from interface 2, monolayer MoS₂ over amorphous SiO₂; in charge −1, 0.3 Å into the monolayer MoS₂ from interface 2, monolayer MoS₂ over amorphous SiO₂ (started beside S5)", "note": "In HSE06's charge +1 the whole sheet has slid along the film, as only so small a cell allows. That is in its energy.", "HSE06": 1.89, "HISS": 1.95, "TASK": 1.72, "r²SCAN": 1.63}, {"member": "in charge +1, 0.4 Å into the amorphous SiO₂ from interface 2, monolayer MoS₂ over amorphous SiO₂; in charge −1, 0.4 Å into the monolayer MoS₂ from interface 2, monolayer MoS₂ over amorphous SiO₂ (started beside O162)", "note": "In HSE06's charge +1 the whole sheet has slid along the film, as only so small a cell allows. That is in its energy.", "HSE06": 1.9, "HISS": 1.98, "TASK": 1.77, "r²SCAN": 1.62}], "agreement": {"margin": 0.05, "HISS against HSE06": {"on_each_member's_sign": {"agree": 4, "disagree": 0}, "on_each_pair's_order": {"agree": 2, "disagree": 0, "too_close_to_tell": 4}, "mean_difference": 0.095, "mean_absolute_difference_as_percent_of_the_mean_size": 5.0, "mean_absolute_difference_in_changes_between_members_as_percent_of_their_mean_size": null}, "TASK against HSE06": {"on_each_member's_sign": {"agree": 4, "disagree": 0}, "on_each_pair's_order": {"agree": 2, "disagree": 0, "too_close_to_tell": 4}, "mean_difference": -0.162, "mean_absolute_difference_as_percent_of_the_mean_size": 8.5, "mean_absolute_difference_in_changes_between_members_as_percent_of_their_mean_size": null}, "r²SCAN against HSE06": {"on_each_member's_sign": {"agree": 4, "disagree": 0}, "on_each_pair's_order": {"agree": 3, "disagree": 0, "too_close_to_tell": 3}, "mean_difference": -0.28, "mean_absolute_difference_as_percent_of_the_mean_size": 14.6, "mean_absolute_difference_in_changes_between_members_as_percent_of_their_mean_size": null}}}, {"quantity": "the formation energy of charge +1, in eV, with atoms exchanged with their elements and the Fermi level at the valence edge of monolayer MoS₂", "methods_and_checks": ["Plane-wave PAW DFT, with waves that fade out about a cutoff of 510 eV and end at 561, the one k-point (¼, ¼, ¼) and 0.01 eV of Gaussian smearing. The meta-GGA r²SCAN and the screened hybrid HSE06 each relaxed all the atoms, at a fixed lattice. In this stack r²SCAN has rVV10 and HSE06 has D3(BJ), and the others have no dispersion. In the model that corrects for periodic images, the sheet has its bulk crystal's permittivities over one layer's spacing, and a further 0.6 Å of vacuum, with smoothed edges, parts it from the insulator on each side. That width was fitted to the far atoms' potentials in 58 charged states of such stacks with glasses, and in five with h-BN. Each cell is a periodic stack of 200 to 350 atoms or so, and a charge's images are corrected for in a model of layered dielectrics. Each charge has the lowest form that a search found near that site with the charge kept at the defect. Where a level lies outside the stack's gap, one of its charges is only metastable, and may lie several eV over a form that gives its carrier to the bands. A layer's band edges are calculated apart, in the same functional on a k-mesh, and lined up by the potential at its inner atoms. They are the bulk material's, and lack a thin layer's confinement, though a monolayer's are those of the lone sheet. A crystal's have r²SCAN's shift from spin–orbit coupling, which nothing else has, and a glass's lie in the tails of its bands. Against 10 measured levels of dangling bonds at Si and SiC under SiO₂, HSE06 was 0.58 eV off on average (28% of the gap). That failed our check, as it did no better between like cases than predicting no change. On Si its +1/0 levels were on average 0.31 eV too low (28%), and its 0/−1 levels 0.13 eV too high (12%). On SiC those of a C adatom over a second-layer C, which may not be the measured centre, were 2.01 eV too high (62%). Against 46 measured levels of main-group defects in bulk crystals, placed in the middle of such stacks' channels, HSE06 gave a value for 43, and was 0.13 eV off on average (7% of the gap). That missed our marks, but beat predicting no change between like cases. Against 24 measured levels of transition metals placed likewise, HSE06 was 0.18 eV off on average (13% of the gap). That passed our check. Against 9 measured levels in insulators, which are less surely assigned, HSE06 gave a value for 7, and was 0.54 eV off on average (8% of the insulator's calculated gap), mostly too low. That missed our marks, but beat predicting no change between like cases. Against 36 measured valence offsets at insulators, HSE06 was 0.73 eV off on average (36% of their size), mostly too low. That missed our marks, but beat predicting no change between like cases. HSE06's isotropic hyperfine couplings were a median of 22% from 9 measured ones. That missed our marks, but beat predicting no change between like cases."], "members": [{"member": "6.4 Å into the amorphous SiO₂ from interface 2, monolayer MoS₂ over amorphous SiO₂ (started beside O170)", "HSE06": -0.21, "HISS": -0.22, "r²SCAN": 0.1}, {"member": "3.9 Å into the amorphous SiO₂ from interface 2, monolayer MoS₂ over amorphous SiO₂ (started beside O150)", "note": "A cell of twice the area moves HSE06's energy of charge −1 by +0.16 eV, so the values aren't converged to better than that."}, {"member": "0.5 Å into the amorphous SiO₂ from interface 2, monolayer MoS₂ over amorphous SiO₂ (started beside O139)", "HSE06": -0.67, "HISS": -0.7, "r²SCAN": -0.33}, {"member": "0.4 Å into the amorphous SiO₂ from interface 2, monolayer MoS₂ over amorphous SiO₂ (started beside O162)", "note": "In HSE06's charge +1 the whole sheet has slid along the film, as only so small a cell allows. That is in its energy."}, {"member": "0.4 Å into the amorphous SiO₂ from interface 2, monolayer MoS₂ over amorphous SiO₂ (started beside S5)", "note": "In HSE06's charge +1 the whole sheet has slid along the film, as only so small a cell allows. That is in its energy."}]}, {"quantity": "the level 0/−1, in eV over the valence edge of monolayer MoS₂", "methods_and_checks": ["Plane-wave PAW DFT, with waves that fade out about a cutoff of 510 eV and end at 561, the one k-point (¼, ¼, ¼) and 0.01 eV of Gaussian smearing. The meta-GGA r²SCAN and the screened hybrid HSE06 each relaxed all the atoms, at a fixed lattice. In this stack r²SCAN has rVV10 and HSE06 has D3(BJ), and the others have no dispersion. In the model that corrects for periodic images, the sheet has its bulk crystal's permittivities over one layer's spacing, and a further 0.6 Å of vacuum, with smoothed edges, parts it from the insulator on each side. That width was fitted to the far atoms' potentials in 58 charged states of such stacks with glasses, and in five with h-BN. Each cell is a periodic stack of 200 to 350 atoms or so, and a charge's images are corrected for in a model of layered dielectrics. Each charge has the lowest form that a search found near that site with the charge kept at the defect. Where a level lies outside the stack's gap, one of its charges is only metastable, and may lie several eV over a form that gives its carrier to the bands. A layer's band edges are calculated apart, in the same functional on a k-mesh, and lined up by the potential at its inner atoms. They are the bulk material's, and lack a thin layer's confinement, though a monolayer's are those of the lone sheet. A crystal's have r²SCAN's shift from spin–orbit coupling, which nothing else has, and a glass's lie in the tails of its bands. Against 10 measured levels of dangling bonds at Si and SiC under SiO₂, HSE06 was 0.58 eV off on average (28% of the gap). That failed our check, as it did no better between like cases than predicting no change. On Si its +1/0 levels were on average 0.31 eV too low (28%), and its 0/−1 levels 0.13 eV too high (12%). On SiC those of a C adatom over a second-layer C, which may not be the measured centre, were 2.01 eV too high (62%). Against 46 measured levels of main-group defects in bulk crystals, placed in the middle of such stacks' channels, HSE06 gave a value for 43, and was 0.13 eV off on average (7% of the gap). That missed our marks, but beat predicting no change between like cases. Against 24 measured levels of transition metals placed likewise, HSE06 was 0.18 eV off on average (13% of the gap). That passed our check. Against 9 measured levels in insulators, which are less surely assigned, HSE06 gave a value for 7, and was 0.54 eV off on average (8% of the insulator's calculated gap), mostly too low. That missed our marks, but beat predicting no change between like cases. Against 36 measured valence offsets at insulators, HSE06 was 0.73 eV off on average (36% of their size), mostly too low. That missed our marks, but beat predicting no change between like cases. HSE06's isotropic hyperfine couplings were a median of 22% from 9 measured ones. That missed our marks, but beat predicting no change between like cases."], "members": [{"member": "in charge 0, 5.1 Å into the amorphous SiO₂ from interface 2, monolayer MoS₂ over amorphous SiO₂; in charge −1, 7.2 Å into the amorphous SiO₂ from interface 2, monolayer MoS₂ over amorphous SiO₂ (started beside O170)", "note": "In HSE06 these two charges are never the lowest together.", "HSE06": 1.34, "HISS": 1.6, "TASK": 1.42, "r²SCAN": 1.09}, {"member": "in charge 0, 0.4 Å into the monolayer MoS₂ from interface 2, monolayer MoS₂ over amorphous SiO₂; in charge −1, 0.3 Å into the monolayer MoS₂ from interface 2, monolayer MoS₂ over amorphous SiO₂ (started beside S5)", "note": "In HSE06 these two charges are never the lowest together. In HSE06's charge +1 the whole sheet has slid along the film, as only so small a cell allows. That is in its energy.", "HSE06": 1.8, "HISS": 1.87, "TASK": 1.75}, {"member": "in charge 0, 0.4 Å into the monolayer MoS₂ from interface 2, monolayer MoS₂ over amorphous SiO₂; in charge −1, 0.4 Å into the monolayer MoS₂ from interface 2, monolayer MoS₂ over amorphous SiO₂ (started beside O139)", "note": "In HSE06 these two charges are never the lowest together.", "HSE06": 1.89, "HISS": 2.0, "TASK": 1.75, "r²SCAN": 1.62}, {"member": "in charge 0, 0.4 Å into the monolayer MoS₂ from interface 2, monolayer MoS₂ over amorphous SiO₂; in charge −1, 0.4 Å into the monolayer MoS₂ from interface 2, monolayer MoS₂ over amorphous SiO₂ (started beside O162)", "note": "In HSE06 these two charges are never the lowest together. In HSE06's charge +1 the whole sheet has slid along the film, as only so small a cell allows. That is in its energy.", "HSE06": 1.86, "HISS": 1.99, "TASK": 1.85, "r²SCAN": 1.6}, {"member": "in charge 0, 0.4 Å into the monolayer MoS₂ from interface 2, monolayer MoS₂ over amorphous SiO₂; in charge −1, 0.4 Å into the monolayer MoS₂ from interface 2, monolayer MoS₂ over amorphous SiO₂ (started beside O150)", "note": "A cell of twice the area moves HSE06's energy of charge −1 by +0.16 eV, so the values aren't converged to better than that.", "HSE06": 1.79, "HISS": 1.9, "TASK": 1.67, "r²SCAN": 1.57}]}, {"quantity": "the level +1/0, in eV over the valence edge of monolayer MoS₂", "methods_and_checks": ["Plane-wave PAW DFT, with waves that fade out about a cutoff of 510 eV and end at 561, the one k-point (¼, ¼, ¼) and 0.01 eV of Gaussian smearing. The meta-GGA r²SCAN and the screened hybrid HSE06 each relaxed all the atoms, at a fixed lattice. In this stack r²SCAN has rVV10 and HSE06 has D3(BJ), and the others have no dispersion. In the model that corrects for periodic images, the sheet has its bulk crystal's permittivities over one layer's spacing, and a further 0.6 Å of vacuum, with smoothed edges, parts it from the insulator on each side. That width was fitted to the far atoms' potentials in 58 charged states of such stacks with glasses, and in five with h-BN. Each cell is a periodic stack of 200 to 350 atoms or so, and a charge's images are corrected for in a model of layered dielectrics. Each charge has the lowest form that a search found near that site with the charge kept at the defect. Where a level lies outside the stack's gap, one of its charges is only metastable, and may lie several eV over a form that gives its carrier to the bands. A layer's band edges are calculated apart, in the same functional on a k-mesh, and lined up by the potential at its inner atoms. They are the bulk material's, and lack a thin layer's confinement, though a monolayer's are those of the lone sheet. A crystal's have r²SCAN's shift from spin–orbit coupling, which nothing else has, and a glass's lie in the tails of its bands. Against 10 measured levels of dangling bonds at Si and SiC under SiO₂, HSE06 was 0.58 eV off on average (28% of the gap). That failed our check, as it did no better between like cases than predicting no change. On Si its +1/0 levels were on average 0.31 eV too low (28%), and its 0/−1 levels 0.13 eV too high (12%). On SiC those of a C adatom over a second-layer C, which may not be the measured centre, were 2.01 eV too high (62%). Against 46 measured levels of main-group defects in bulk crystals, placed in the middle of such stacks' channels, HSE06 gave a value for 43, and was 0.13 eV off on average (7% of the gap). That missed our marks, but beat predicting no change between like cases. Against 24 measured levels of transition metals placed likewise, HSE06 was 0.18 eV off on average (13% of the gap). That passed our check. Against 9 measured levels in insulators, which are less surely assigned, HSE06 gave a value for 7, and was 0.54 eV off on average (8% of the insulator's calculated gap), mostly too low. That missed our marks, but beat predicting no change between like cases. Against 36 measured valence offsets at insulators, HSE06 was 0.73 eV off on average (36% of their size), mostly too low. That missed our marks, but beat predicting no change between like cases. HSE06's isotropic hyperfine couplings were a median of 22% from 9 measured ones. That missed our marks, but beat predicting no change between like cases."], "members": [{"member": "in charge +1, 6.4 Å into the amorphous SiO₂ from interface 2, monolayer MoS₂ over amorphous SiO₂; in charge 0, 5.1 Å into the amorphous SiO₂ from interface 2, monolayer MoS₂ over amorphous SiO₂ (started beside O170)", "note": "In HSE06 these two charges are never the lowest together.", "HSE06": 2.45, "HISS": 2.55, "TASK": 2.03, "r²SCAN": 2.1}, {"member": "in charge +1, 3.9 Å into the amorphous SiO₂ from interface 2, monolayer MoS₂ over amorphous SiO₂; in charge 0, 0.4 Å into the monolayer MoS₂ from interface 2, monolayer MoS₂ over amorphous SiO₂ (started beside O150)", "note": "A cell of twice the area moves HSE06's energy of charge −1 by +0.16 eV, so the values aren't converged to better than that."}, {"member": "in charge +1, 0.5 Å into the amorphous SiO₂ from interface 2, monolayer MoS₂ over amorphous SiO₂; in charge 0, 0.4 Å into the monolayer MoS₂ from interface 2, monolayer MoS₂ over amorphous SiO₂ (started beside O139)", "note": "In HSE06 these two charges are never the lowest together.", "HSE06": 2.07, "HISS": 2.07, "TASK": 1.85, "r²SCAN": 1.8}, {"member": "in charge +1, 0.4 Å into the amorphous SiO₂ from interface 2, monolayer MoS₂ over amorphous SiO₂; in charge 0, 0.4 Å into the monolayer MoS₂ from interface 2, monolayer MoS₂ over amorphous SiO₂ (started beside O162)", "note": "In HSE06 these two charges are never the lowest together. In HSE06's charge +1 the whole sheet has slid along the film, as only so small a cell allows. That is in its energy.", "HSE06": 1.93, "HISS": 1.96, "TASK": 1.69, "r²SCAN": 1.65}, {"member": "in charge +1, 0.4 Å into the amorphous SiO₂ from interface 2, monolayer MoS₂ over amorphous SiO₂; in charge 0, 0.4 Å into the monolayer MoS₂ from interface 2, monolayer MoS₂ over amorphous SiO₂ (started beside S5)", "note": "In HSE06 these two charges are never the lowest together. In HSE06's charge +1 the whole sheet has slid along the film, as only so small a cell allows. That is in its energy.", "HSE06": 1.98, "HISS": 2.02, "TASK": 1.7, "r²SCAN": 1.71}]}, {"quantity": "the formation energy of charge 0, in eV, with atoms exchanged with their elements", "methods_and_checks": ["Plane-wave PAW DFT, with waves that fade out about a cutoff of 510 eV and end at 561, the one k-point (¼, ¼, ¼) and 0.01 eV of Gaussian smearing. The meta-GGA r²SCAN and the screened hybrid HSE06 each relaxed all the atoms, at a fixed lattice. In this stack r²SCAN has rVV10 and HSE06 has D3(BJ), and the others have no dispersion. In the model that corrects for periodic images, the sheet has its bulk crystal's permittivities over one layer's spacing, and a further 0.6 Å of vacuum, with smoothed edges, parts it from the insulator on each side. That width was fitted to the far atoms' potentials in 58 charged states of such stacks with glasses, and in five with h-BN. Each cell is a periodic stack of 200 to 350 atoms or so, and a charge's images are corrected for in a model of layered dielectrics. Each charge has the lowest form that a search found near that site with the charge kept at the defect. Where a level lies outside the stack's gap, one of its charges is only metastable, and may lie several eV over a form that gives its carrier to the bands. A layer's band edges are calculated apart, in the same functional on a k-mesh, and lined up by the potential at its inner atoms. They are the bulk material's, and lack a thin layer's confinement, though a monolayer's are those of the lone sheet. A crystal's have r²SCAN's shift from spin–orbit coupling, which nothing else has, and a glass's lie in the tails of its bands. Against 10 measured levels of dangling bonds at Si and SiC under SiO₂, HSE06 was 0.58 eV off on average (28% of the gap). That failed our check, as it did no better between like cases than predicting no change. On Si its +1/0 levels were on average 0.31 eV too low (28%), and its 0/−1 levels 0.13 eV too high (12%). On SiC those of a C adatom over a second-layer C, which may not be the measured centre, were 2.01 eV too high (62%). Against 46 measured levels of main-group defects in bulk crystals, placed in the middle of such stacks' channels, HSE06 gave a value for 43, and was 0.13 eV off on average (7% of the gap). That missed our marks, but beat predicting no change between like cases. Against 24 measured levels of transition metals placed likewise, HSE06 was 0.18 eV off on average (13% of the gap). That passed our check. Against 9 measured levels in insulators, which are less surely assigned, HSE06 gave a value for 7, and was 0.54 eV off on average (8% of the insulator's calculated gap), mostly too low. That missed our marks, but beat predicting no change between like cases. Against 36 measured valence offsets at insulators, HSE06 was 0.73 eV off on average (36% of their size), mostly too low. That missed our marks, but beat predicting no change between like cases. HSE06's isotropic hyperfine couplings were a median of 22% from 9 measured ones. That missed our marks, but beat predicting no change between like cases."], "members": [{"member": "5.1 Å into the amorphous SiO₂ from interface 2, monolayer MoS₂ over amorphous SiO₂ (started beside O170)", "HSE06": 2.23, "HISS": 2.33, "r²SCAN": 2.19}, {"member": "0.4 Å into the monolayer MoS₂ from interface 2, monolayer MoS₂ over amorphous SiO₂ (started beside O139)", "HSE06": 1.4, "HISS": 1.37}, {"member": "0.4 Å into the monolayer MoS₂ from interface 2, monolayer MoS₂ over amorphous SiO₂ (started beside O162)", "note": "In HSE06's charge +1 the whole sheet has slid along the film, as only so small a cell allows. That is in its energy.", "HSE06": 1.41, "HISS": 1.38, "r²SCAN": 1.48}, {"member": "0.4 Å into the monolayer MoS₂ from interface 2, monolayer MoS₂ over amorphous SiO₂ (started beside O150)", "note": "A cell of twice the area moves HSE06's energy of charge −1 by +0.16 eV, so the values aren't converged to better than that.", "HSE06": 1.45, "HISS": 1.42, "r²SCAN": 1.53}, {"member": "0.4 Å into the monolayer MoS₂ from interface 2, monolayer MoS₂ over amorphous SiO₂ (started beside S5)", "note": "In HSE06's charge +1 the whole sheet has slid along the film, as only so small a cell allows. That is in its energy.", "HSE06": 1.45, "HISS": 1.43, "r²SCAN": 1.53}]}]}